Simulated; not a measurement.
{"formula": "RhIr", "space_group": "C2/m", "property": "plasma frequency and Fermi velocity", "method": {"name": "r²SCAN", "program": "The DFT code and BoltzTraP2 26.3.1", "known_error": "In our tests on 28 metals, its plasma frequencies missed the measured ones by 13% in the median and were mostly too high, most of all in the magnets Fe and FeSn, at 1.7 and 2.6 times the measured."}, "notes": ["BoltzTraP2 interpolated the bands from 7082 irreducible k-points. The sums over the Fermi surface are at 300 K, without spin–orbit coupling. The plasma frequency is Drude's, unscreened. All electrons are taken to have one mean free path λ, which isn't calculated. Correlations that make electrons heavier are left out."], "values": {"plasma_frequency_eV": 8.33, "rms_fermi_velocity_1e5_m_per_s": 6.21, "resistivity_times_mean_free_path_1e-16_ohm_m2": 4.67, "lowest_plasma_frequency_eV": 6.9, "highest_plasma_frequency_eV": 9.04, "resistivity_times_mean_free_path_along_best_axis_1e-16_ohm_m2": 3.91, "resistivity_times_mean_free_path_along_worst_axis_1e-16_ohm_m2": 6.6}, "structure": {"cell": {"a": 8.963, "b": 2.702, "c": 4.678, "beta": 99.98}, "sites": [["Rh", "4i", 0.1235, 0, 0.3745], ["Ir", "4i", 0.3734, 0, 0.1217]], "relaxed_in": "r²SCAN", "starting_structure": "a calculated one from the Open Quantum Materials Database"}, "ground_state": {"method": "r²SCAN", "program": "dft", "energy_above_hull_meV_per_atom": 0, "magnetic_order": "none"}, "notes_on_the_results": {"notes": ["The plasma frequency is 9.04 eV along b, 8.88 at 2° from c and 6.90 at 2° from the normal to the bc plane, with a root mean square of 8.33. On their own k-mesh, these sums have 0.96 states per eV and atom at the Fermi level.", "The resistivity times λ is 3.91 × 10⁻¹⁶ Ω m² along b, 4.25 along c and 6.60 normal to the bc plane, with a harmonic mean of 4.67."]}, "run_times": {"this_property": ["r²SCAN single point with band energies, 4 runs (4 atoms, 900 k-points): from 8 s to 17 s (both of those: bands at 320 k-points) on 4 vCPUs (AMD EPYC), summing to 56 s.", "r²SCAN single point with band energies, 7 runs (4 atoms, 900 k-points): from 7 s (bands at 914 k-points) to 17 s (bands at 1,770 k-points) on 16 vCPUs (AMD EPYC), summing to 74 s.", "BoltzTraP2, band interpolation and Boltzmann transport, 3 runs (4 atoms, 9 bands): from 19 s (396 irreducible k-points) to 57 s (2,953 irreducible k-points) on 4 vCPUs (Intel Xeon), summing to 98 s.", "BoltzTraP2, band interpolation and Boltzmann transport (4 atoms, 9 bands, 7,082 irreducible k-points): 2.3 min on 32 vCPUs (Intel Xeon).", "Together these used 1.7 vCPU-hours."]}}